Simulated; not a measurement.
{"formula": "Ba2MgIn4Sn3", "space_group": "P-4m2", "property": "Mössbauer parameters", "of": {"nucleus": "119Sn"}, "method": {"name": "r²SCAN", "program": "dft", "known_error": "In our tests its isomer shifts missed 27 measured ones by 0.12 mm/s on average, and its splittings were typically a quarter off, and too large for tin(II)."}, "notes": ["The parameters are for atoms at rest. Velocities are for the γ ray of 23.87 keV. The splitting has the sign of eQVzz, for the excited level's tabulated quadrupole moment Q of −132 mb (Stone, IAEA, INDC(NDS)-0833, 2021). A site's number counts its element's sites in the structure's order.", "The isomer shift is against CaSnO₃ or SnO₂, from the density at the nucleus by a straight line that is fitted to the measured shifts of 27 sites. How well it ranks similar crystals hasn't been tested.", "Spin–orbit coupling is left out, which can move the gradients at and beside In and Sn. In our tests it moved some heavy elements' by next to nothing, and Bi's in Bi₂Se₃ by over half.", "The remaining notes are on the crystal's structure and ground state.", "r²SCAN puts grey tin, the reference for Sn, about 0.1 eV per atom too far below white tin, the metal (against the real difference in Mehl et al., arXiv:2010.07168). So a metal's formation energy can be about 0.1 eV too high for each Sn atom, as our fit to measured intermetallics also finds, with a wide scatter. That changes its energy above the hull only where elemental Sn is a competing phase."], "structure": {"cell": {"a": 5.192, "c": 11.564}, "sites": [["Ba", "2g", 0, 0.5, 0.2469], ["Mg", "1a", 0, 0, 0], ["In", "1c", 0.5, 0.5, 0.5], ["In", "1d", 0, 0, 0.5], ["In", "2g", 0, 0.5, 0.8746], ["Sn", "1b", 0.5, 0.5, 0], ["Sn", "2g", 0, 0.5, 0.6268]], "relaxed_in": "r²SCAN", "starting_structure": "a calculated one from the Alexandria database"}, "values": {"sites": {"Sn1": {"isomer_shift_mm_per_s": 2.38, "quadrupole_splitting_mm_per_s": 1.33, "Vzz_1e21_V_per_m2": -16.1, "asymmetry": 0, "Vzz_axis": "along c"}, "Sn2": {"isomer_shift_mm_per_s": 2.02, "quadrupole_splitting_mm_per_s": 0.16, "Vzz_1e21_V_per_m2": -1.83, "asymmetry": 0.51, "Vzz_axis": "along c (towards a neighbouring In)"}}, "mean_isomer_shift_mm_per_s": 2.14}, "ground_state": {"method": "r²SCAN", "program": "dft", "energy_above_hull_meV_per_atom": 78, "magnetic_order": "none"}, "notes_on_the_results": {"notes": ["By Löwdin's projections, Sn1's valence shell holds 1.42 s and 2.72 p electrons, of which the p orbital along the axis of Vzz holds 1.01 electrons, and the two across it 0.85 each on average; Sn2's valence shell holds 1.30 s and 2.78 p electrons, of which the p orbital along the axis of Vzz holds 0.92 electrons, and the two across it 0.93 each on average. These counts move charge from anions to cations, so they compare only between sites with like neighbours, and to about 0.03 electron. In our tests an imbalance of under 0.2 electron followed the gradient poorly. In a few test crystals an s electron was worth about +3.6 mm/s of shift, and a p electron −0.4."]}, "run_times": {"this_property": ["r²SCAN single point with electric field gradients, 2 runs (10 atoms): 22 s (576 k-points) and 29 s (1,210 k-points) on 16 vCPUs (AMD EPYC).", "r²SCAN single point (10 atoms, 294 k-points): 39 s on 4 vCPUs (AMD EPYC).", "Together these used 16 vCPU-minutes."]}}